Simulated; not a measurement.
{"formula": "BaAgAl", "space_group": "P2_1/c", "property": "optical response and colour of a metal", "method": {"name": "r²SCAN", "program": "dft", "known_error": "In our tests on 21 metals, its reflectance near 633 nm missed the measured one by 4 percentage points in the median, but by 19 to 28 in copper, TiN and AuAl₂, and in an earlier test by 38 in VN."}, "notes": ["The spectrum is that of independent particles, without local fields or spin–orbit coupling. The free electrons' damping isn't calculated, but taken as 0.1 eV. The transitions between bands are smeared by 0.1 eV, and their lifetimes, which would smooth peaks and dips, are left out.", "A reflectance is a flat surface's at normal incidence, and the colour is that of its mirror reflection in daylight. They and ε are means over polarisations. The film is free-standing and has that mean ε, and the sunlight is AM1.5G. The sphere is far smaller than the wavelength, and a value for a range is a mean over photon energy. The dip is the lowest clear local minimum from 390 to 750 nm, and its place is only rough.", "r²SCAN puts the filled d bands of Ag too high, so any transitions from them begin too low, in a true metal by some tenths of an eV.", "The lowest plasmon is taken as the first energy at which ε₁ rises through zero with an ε₂ under 2, or under 5 if that zero is sharp. The strongest peak of energy loss can lie far higher. Over 8 eV ε₁ often grazes zero, so the plasmon can be many eV wide, and another zero could have counted. Its energy hasn't been tested against measurement."], "values": {"unscreened_plasma_energy_of_free_electrons_eV": 2.29, "least_unscreened_plasma_energy_over_polarisations_eV": 2.04, "polarisation_of_plasmon_and_onset": "in the direction in which the crystal conducts best", "lowest_plasmon_eV": 8.82, "interband_onset_eV": null, "reflectance_percent": {"450 nm": 44, "550 nm": 55, "633 nm": 55, "650 nm": 55}, "permittivity_at_633_nm": {"ε1": -3.9, "ε2": 14}, "dip_in_reflectance": {"wavelength_nm": 440, "reflectance_percent": 44}, "interband_ε2": {"0.5 eV": 55, "0.75 eV": 40, "1 eV": 34, "1.25 eV": 30, "1.5 eV": 21, "2 eV": 13, "3 eV": 8.7, "5 eV": 3.6}, "plasmonic_quality_−ε1/ε2_at_633_nm": 0.29, "colour_CIELAB": {"L*": 78, "a*": -3, "b*": 9, "C*": 9}, "sunlight_absorbed_by_an_opaque_piece_percent": 42, "daylight_through_a_10_nm_film_percent": 35, "width_of_hyperbolic_range_eV": 0.0, "absorption_of_a_small_sphere_in_water_um2_per_um3": {"400 to 700 nm": 26, "700 to 1350 nm": 5.9}, "mean_interband_ε2_from_800_to_2500_nm": 35}, "structure": {"cell": {"a": 6.769, "b": 6.973, "c": 8.496, "beta": 119.03}, "sites": [["Ba", "4e", 0.203, 0.1412, 0.3902], ["Ag", "4e", 0.3862, 0.6018, 0.3164], ["Al", "4e", 0.264, 0.6349, 0.5697]], "relaxed_in": "r²SCAN", "starting_structure": "a calculated one from the Alexandria database"}, "ground_state": {"method": "r²SCAN", "program": "dft", "energy_above_hull_meV_per_atom": 41, "magnetic_order": "none"}, "notes_on_the_results": {"notes": ["The free electrons' plasma energy is 2.29 eV (2.7 at 28° from c, 2.1 at 57° from a and 2.0 along b). The plasmon is given for light polarised in the direction in which the crystal conducts best. That polarisation's ε₁ first rises through zero at 0.73 eV, but with an ε₂ of 43 that is too damped to count as a plasmon. The lowest zero that is sharp, or has little loss, is the plasmon at 8.82 eV.", "For light polarised in the direction in which the crystal conducts best, the ε₂ of the transitions between bands is already over 1 at 0.3 eV, the lowest energy that is looked at, so no onset is given. A clear window, in which it stays under 1 just above the plasmon, is looked for only where the plasmon lies under 5 eV.", "At 633 nm, by axis, ε is −8.4 + 13i at 18° from c, −2.8 + 11i along b and −0.59 + 17i at 47° from a. Depending on the polarisation, the reflectance runs from 50 to 62%, a contrast of 12 points.", "The absorption of a small sphere of it in water has no strong, clear peak between 0.5 and 5 eV, but rises to 104 μm² per μm³ by 5 eV. The sphere's plasmon needs ε₁ near −3.5 and a small ε₂.", "From 0.3 eV, the lowest energy that is looked at, to 1.38 eV, ε₁ is negative for one polarisation and positive for another, and that is the widest of several such stretches. But to count as hyperbolic it has to be larger in size than ε₂ in both, and no such range is 0.05 eV wide. Within that stretch it comes nearest at 0.48 eV, where ε is −22 + 62i at 22° from a and 17 + 49i at 51° from c."]}, "run_times": {"this_property": ["r²SCAN single point with independent-particle optics (12 atoms, 160 k-points, 180 bands, k·p interpolation between the k-points): 69 s on 16 vCPUs (Intel Xeon)."]}}